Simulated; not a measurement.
{"formula": "C13H11NO5S", "space_group": "P-1", "property": "Bader charges", "method": {"name": "r²SCAN+rVV10, with Bader's analysis of the density", "program": "our DFT code", "known_error": "In our tests on over 100 crystals, our DFT code's and VASP's mean charges of an element differed by 0.01 e in the median, and by about 0.3 e at most, in perchlorates, where our DFT code's match a calculation with all the electrons."}, "notes": ["Sites are numbered by element in the order of the structure's list, and are given only where an element's atoms differ by 0.05 e or more.", "A Bader charge is not an oxidation state: in a salt it's usually smaller, and in an alloy it also counts how the atoms share the space.", "Our own script averages the atoms' charges, and gives any maximum of the density on a bond between two like atoms of a non-metal or metalloid to those atoms.", "The remaining notes are on the crystal's structure and ground state.", "In a crystal of molecules, the gap in r²SCAN+rVV10 was typically 35 to 45% narrower than by G₀W₀ in our tests."], "values": {"mean_charges_e": {"C": 0.4, "H": 0.09, "O": -1.11, "N": -0.74, "S": 0.08}, "charges_of_unlike_sites_e": {"C1": -0.02, "C2": 1.49, "C3": -0.04, "C4": -0.02, "C5": 0.93, "C6": -0.03, "C7": -0.04, "C8": -0.03, "C9": -0.03, "C10": 1.5, "C11": -0.03, "C12": 1.61, "C13": -0.1, "H1": 0.1, "H2": 0.11, "H3": 0.06, "H4": 0.11, "H5": 0.09, "H6": 0.06, "H7": 0.08, "H8": 0.08, "H9": 0.13, "H10": 0.16, "H11": 0.06, "O1": -1.19, "O2": -1.23, "O3": -0.72, "O4": -1.22, "O5": -1.22}, "mean_basin_volumes_Å3": {"C": 8.9, "H": 6.0, "O": 17.6, "N": 9.5, "S": 24.9}}, "structure": {"cell": {"a": 6.426, "b": 8.147, "c": 12.654, "alpha": 86.3, "beta": 80.89, "gamma": 69.28}, "sites": [["C", "2i", 0.0043, 0.249, 0.0013], ["C", "2i", 0.027, 0.749, 0.5194], ["C", "2i", 0.0293, 0.6872, 0.4097], ["C", "2i", 0.0262, 0.5644, 0.1554], ["C", "2i", 0.0902, 0.8158, 0.8974], ["C", "2i", 0.1277, 0.6257, 0.0642], ["C", "2i", 0.2066, 0.3704, 0.8172], ["C", "2i", 0.1986, 0.7502, 0.3347], ["C", "2i", 0.2378, 0.1842, 0.9735], ["C", "2i", 0.3165, 0.8164, 0.4065], ["C", "2i", 0.3387, 0.2437, 0.8817], ["C", "2i", 0.3754, 0.7689, 0.655], ["C", "2i", 0.4189, 0.856, 0.7459], ["H", "2i", 0.0835, 0.5438, 0.4122], ["H", "2i", 0.1414, 0.2617, 0.6099], ["H", "2i", 0.1275, 0.4647, 0.2055], ["H", "2i", 0.1169, 0.8598, 0.2834], ["H", "2i", 0.2841, 0.4188, 0.7457], ["H", "2i", 0.3091, 0.5731, 0.0435], ["H", "2i", 0.3223, 0.6466, 0.2844], ["H", "2i", 0.3364, 0.0886, 0.0262], ["H", "2i", 0.3105, 0.9929, 0.7533], ["H", "2i", 0.4061, 0.1507, 0.271], ["H", "2i", 0.5202, 0.1914, 0.8603], ["O", "2i", 0.0241, 0.0873, 0.1648], ["O", "2i", 0.0874, 0.2613, 0.3965], ["O", "2i", 0.2379, 0.8956, 0.5934], ["O", "2i", 0.4453, 0.6162, 0.634], ["O", "2i", 0.4805, 0.8585, 0.3868], ["N", "2i", 0.1921, 0.8246, 0.508], ["S", "2i", 0.3907, 0.7421, 0.8708]], "relaxed_in": "r²SCAN+rVV10", "starting_structure": "a measured one from the Crystallography Open Database"}, "ground_state": {"method": "r²SCAN+rVV10", "program": "our DFT code", "energy_above_hull_meV_per_atom": 268, "magnetic_order": "none"}, "notes_on_the_results": {"notes": ["The remaining notes are on the crystal's structure and ground state.", "Its volume ends 7% smaller than in the measured structure from which it began. The calculation leaves out thermal and zero-point expansion."]}, "run_times": {"this_property": ["Our DFT code, r²SCAN+rVV10 single point with Bader charges (62 atoms, 80 k-points): 21 s on 16 vCPUs (AMD EPYC)."]}}